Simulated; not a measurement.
{"formula": "FeRhSe2", "space_group": "P-4m2", "property": "magnetic moments under pressure", "method": {"name": "r²SCAN+rVV10, from cells of slightly less and more volume with the shape and atoms relaxed, at 0 K", "program": "dft", "known_error": "In our tests of r²SCAN on three strongly magnetic metals, the net moment's fall with pressure was within 12% of the measured one in two of them, but three times too small in YFe₂, and in 29 crystals whose d ln m/d ln V was 1 or more, another meta-GGA found no magnetic order in half, and typically differed by a factor of two in the rest."}, "notes": ["Its molecules, chains or layers are only weakly bound to one another, so the modulus, and any slope per GPa, is rough.", "The remaining notes are on the crystal's structure and ground state.", "Without a U, r²SCAN+rVV10 can turn an insulating sulfide or selenide with moments into a metal, as r²SCAN did GaV₄S₈ in our tests, though most such metals had no gap in HSE06 either.", "r²SCAN+rVV10 can give a metal moments that are too large, or that the real one lacks, and can choose the wrong order."], "caution": "The crystal's structure or ground state is in some doubt; see the notes after the results.", "structure": {"cell": {"a": 3.754, "c": 5.677}, "sites": [["Fe", "1a", 0, 0, 0], ["Rh", "1b", 0.5, 0.5, 0], ["Se", "2g", 0, 0.5, 0.2775]], "relaxed_in": "r²SCAN+rVV10", "starting_structure": "a calculated one from the Alexandria database"}, "values": {"log_moment_slope_with_log_volume": 0.22, "hydrostatic_bulk_modulus_GPa": 35.2}, "ground_state": {"method": "r²SCAN+rVV10", "program": "dft", "energy_above_hull_meV_per_atom": 142, "magnetic_order": "antiferromagnetic"}, "notes_on_the_results": {"notes": ["With 2% less and more volume (steps of 0.02 in ln V), and the shape and atoms relaxed, in the same magnetic order, the pressure changes by +0.77 and −0.64 GPa, which is a bulk modulus of 35.2 GPa. Each 1% of volume changes a by 0.13% and c by 0.74%.", "The integral of the spin density's size, which is 0.91 μB per atom, changes by −0.47% when squeezed and by +0.41% when stretched, so d ln m/d ln V is 0.22.", "The remaining notes are on the crystal's structure and ground state.", "In its magnetic order, a distortion strains the crystal by up to 0.3% and shifts atoms by up to 0.05 Å, which is averaged out in the structure that is given."]}, "run_times": {"this_property": ["r²SCAN+rVV10 relaxation in a fixed cell, 6 runs (8 atoms, 600 k-points, spin-polarised): from 17 s (1 step) to 1.8 min (5 steps) on 16 vCPUs, summing to 5.7 min."]}}